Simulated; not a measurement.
{"formula": "Zn2Fe2OTe3", "space_group": "P-4m2", "property": "effective masses", "method": {"name": "r²SCAN without spin–orbit coupling or phonons, as the bare bands' conductivity masses, averaged over each edge's carriers at 300 K", "program": "The DFT code and BoltzTraP2 26.3.1", "known_error": "We have no test on magnets, whose masses depend strongly on the functional."}, "notes": ["A carrier's mass is the harmonic mean over directions.", "The distance to the next band is the least at one k-point, among the states within 0.1 eV of the edge.", "The masses are averaged over magnetic domains.", "Spin–orbit coupling on its heavy atoms can change the masses markedly.", "The moments are held in their order, which a real crystal may have lost at 300 K. Another order, even of nearly the same energy, can halve or double a heavy mass.", "Values are capped at 50 mₑ. A heavier mass is only rough, and the interpolation's noise can make it far too light.", "The remaining notes are on the crystal's structure and ground state.", "r²SCAN can choose the wrong magnetic order, or give one to a crystal that really has none."], "caution": "Some of these results are doubtful; see the notes after them.", "structure": {"cell": {"a": 3.979, "c": 11.568}, "sites": [["Zn", "2g", 0, 0.5, 0.064], ["Fe", "2g", 0, 0.5, 0.6454], ["O", "1a", 0, 0, 0], ["Te", "1d", 0, 0, 0.5], ["Te", "2f", 0.5, 0.5, 0.21]], "relaxed_in": "r²SCAN", "starting_structure": "a calculated one, made by putting other elements into a structure from the Materials Project or the Crystallography Open Database and relaxing it with the learned potential PET-OMat"}, "values": {"electron_mass_mₑ": 1.7, "electron_masses_by_direction_mₑ": {"in the ab plane": 2.6, "along c": 0.96}, "electron_density_of_states_mass_mₑ": 1.7, "effective_density_of_conduction_states_at_300_K_per_cm3": 5.6e+19, "distance_to_the_next_conduction_band_of_its_spin_eV": 0.11, "hole_mass_mₑ": 1.2, "hole_masses_by_direction_mₑ": {"in the ab plane": 0.83, "along c": "over 50"}, "hole_density_of_states_mass_mₑ": 3.4, "effective_density_of_valence_states_at_300_K_per_cm3": 1.6e+20, "distance_to_the_next_valence_band_of_its_spin_eV": 0.0}, "ground_state": {"method": "r²SCAN", "program": "dft", "energy_above_hull_meV_per_atom": 330, "magnetic_order": "antiferromagnetic"}, "notes_on_the_results": {"notes": ["Holes: 0.83 mₑ in the ab plane and 100 along c, with a harmonic mean of 1.24. Their density-of-states mass, with all bands and valleys, is 3.43 mₑ. At the edge's own wavevector, the next band of its spin lies 0.01 eV lower. Among the states within 0.1 eV of the edge, that vertical distance falls to zero.", "The gap of these bands, 0.30 eV, is well under HSE06's, 1.37, but HSE06 can overstate the gaps of such compounds, so either may be the nearer.", "The real crystal may be a metal, without these band edges.", "The magnetic cell is twice as large as the crystal's primitive cell. That folds the bands, so the next band can be the same one, brought from another wavevector.", "The remaining notes are on the crystal's structure and ground state.", "Without a U, the gap in r²SCAN of a compound with moments on an open d shell can be several times too narrow."]}, "run_times": {"this_property": ["r²SCAN single point with band energies, 7 runs (16 atoms, 100 k-points, spin-polarised): from 29 s (bands at 1 k-point) to 2.6 min (bands at 320 k-points) on 16 vCPUs (AMD EPYC), summing to 12 min.", "BoltzTraP2, band interpolation and Boltzmann transport (16 atoms, 12 bands, 585 irreducible k-points): 16 s on 4 vCPUs (AMD EPYC).", "Together these used 3.1 vCPU-hours."]}}